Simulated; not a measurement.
{"formula": "SiC", "space_group": "P3m1", "property": "a calculation that gave no result", "of": {"calculation": "a switching path"}, "method": {"name": "a switching path, for the crystal as relaxed in r²SCAN", "program": "Our DFT code for the ground state"}, "notes": ["The remaining notes are on the crystal's structure and ground state.", "The gap in r²SCAN is typically 20 to 30% too narrow, by our tests."], "caution": "The crystal's structure or ground state is in some doubt; see the notes after the results.", "structure": {"cell": {"a": 3.079, "c": 35.243}, "sites": [["Si", "1a", 0, 0, 0], ["Si", "1a", 0, 0, 0.143], ["Si", "1a", 0, 0, 0.3572], ["Si", "1a", 0, 0, 0.5714], ["Si", "1a", 0, 0, 0.7143], ["Si", "1b", "1/3", "2/3", 0.0715], ["Si", "1b", "1/3", "2/3", 0.2857], ["Si", "1b", "1/3", "2/3", 0.4286], ["Si", "1b", "1/3", "2/3", 0.6429], ["Si", "1b", "1/3", "2/3", 0.8572], ["Si", "1c", "2/3", "1/3", 0.2143], ["Si", "1c", "2/3", "1/3", 0.5], ["Si", "1c", "2/3", "1/3", 0.7857], ["Si", "1c", "2/3", "1/3", 0.9286], ["C", "1a", 0, 0, 0.0536], ["C", "1a", 0, 0, 0.1965], ["C", "1a", 0, 0, 0.4109], ["C", "1a", 0, 0, 0.6249], ["C", "1a", 0, 0, 0.7679], ["C", "1b", "1/3", "2/3", 0.1252], ["C", "1b", "1/3", "2/3", 0.3392], ["C", "1b", "1/3", "2/3", 0.4822], ["C", "1b", "1/3", "2/3", 0.6966], ["C", "1b", "1/3", "2/3", 0.9109], ["C", "1c", "2/3", "1/3", 0.2679], ["C", "1c", "2/3", "1/3", 0.5536], ["C", "1c", "2/3", "1/3", 0.8392], ["C", "1c", "2/3", "1/3", 0.9822]], "relaxed_in": "r²SCAN", "starting_structure": "a measured one from the Crystallography Open Database"}, "ground_state": {"method": "r²SCAN", "program": "our DFT code", "energy_above_hull_meV_per_atom": 0, "magnetic_order": "none"}, "notes_on_the_results": {"notes": ["The polarisation would be the change from a reference, a non-polar structure halfway to the reversed crystal, and each near one that DFT was given couldn't be relaxed, or changed too far as it relaxed. The search went on to far references, which take a large shear, or a shift of over 1.2 Å for some atom or 0.56 Å as a root mean square. A far one, in space group R-3m, lies 59.4 meV per atom above the crystal. It gives no polarisation, since on the way to it the gap closes, or falls under 0.15 eV, in r²SCAN (whose gaps are usually too narrow). A far one, in space group P-1, lies 450 meV per atom above the crystal. It gives no polarisation, since it has no gap, or one under 0.15 eV, in r²SCAN (whose gaps are usually too narrow). Of six far references that were found, DFT was given only the two that a learned potential, PET-OMat, chose after relaxing each itself. No value here is the potential's.", "The remaining notes are on the crystal's structure and ground state.", "Another structure of this formula is level with the crystal within the error of its estimate. The estimate rests on a stored DFT result in VASP's r²SCAN, shifted by a fit to the scale of our DFT code's r²SCAN. Only the shift depends on a structure that a learned potential relaxed."]}, "run_times": {"this_calculation": ["Our DFT code, r²SCAN relaxation, 8 runs (28 atoms): from 9 s (64 k-points, 2 steps) to 58 s (64 k-points, 20 steps) on 16 vCPUs, summing to 3.2 min.", "The learned potential PET-OMat, screening of polarisation-switching paths (28 atoms, 6 paths): 62 s on 4 vCPUs (AMD EPYC).", "Our DFT code, r²SCAN single point (28 atoms, 352 k-points): 25 s on 16 vCPUs (AMD EPYC).", "Our DFT code, r²SCAN single point with band energies, 3 runs (28 atoms, 64 k-points): from 8 s (bands at 15 k-points) to 15 s (bands at 80 k-points) on 16 vCPUs (AMD EPYC), summing to 36 s.", "Our DFT code, r²SCAN single point with Berry-phase polarisation, 5 runs (28 atoms, 242 k-points): 75 s to 2.0 min each on 16 vCPUs (AMD EPYC), summing to 8.6 min.", "Our DFT code, r²SCAN single point with Berry-phase polarisation, stopped by an error, 2 runs (28 atoms, 242 k-points): 38 to 39 s each on 16 vCPUs (AMD EPYC).", "Together these used 3.8 vCPU-hours."]}}